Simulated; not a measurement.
{"formula": "KScGeCl6", "space_group": "P-31c", "property": "spin–orbit splittings at the band edges", "method": {"name": "r²SCAN with spin–orbit coupling", "program": "dft", "known_error": "In our tests on 11 semiconductors with no atom heavier than tellurium, r²SCAN's split-off energies were typically 5% under the measured ones (in Carrier and Wei, arXiv:cond-mat/0403409), while its gaps are usually too narrow, and its spin splittings have had only one test against measurement (Sakano et al., arXiv:1205.3005)."}, "notes": ["The bands, and so the gap, were made self-consistent with spin–orbit coupling, with no atom moved.", "The crystal has an inversion, which with time reversal keeps every level twofold, so no band's spins are split.", "Coordinates of k are in the reciprocal axes of the conventional cell.", "The remaining notes are on the crystal's structure and ground state.", "The gap of a halide in r²SCAN+rVV10 is typically 25 to 35% too narrow, by our tests."], "structure": {"cell": {"a": 6.713, "c": 13.045}, "sites": [["K", "2b", 0, 0, 0], ["Sc", "2c", "1/3", "2/3", 0.25], ["Ge", "2d", "2/3", "1/3", 0.25], ["Cl", "12i", 0.0177, 0.3786, 0.1392]], "relaxed_in": "r²SCAN+rVV10", "starting_structure": "a calculated one from the Alexandria database"}, "values": {"r²SCAN_gap_without_the_coupling_eV": 3.44, "r²SCAN_gap_with_the_coupling_eV": 3.44, "valence_top_at": "near k = (0.25, 0.17, 0)", "conduction_bottom_at": "near k = (0.5, −0.25, 0.17)", "valence_spin_splitting_meV": 0, "valence_spin_splitting_coefficient_α_eV_Å": 0, "conduction_spin_splitting_meV": 0, "conduction_spin_splitting_coefficient_α_eV_Å": 0}, "ground_state": {"method": "r²SCAN+rVV10", "program": "dft", "energy_above_hull_meV_per_atom": 28, "magnetic_order": "none"}, "notes_on_the_results": {"notes": ["Without the coupling, neither edge is a threefold level that lies clear of the other bands, so no split-off energy is given."]}, "run_times": {"this_property": ["r²SCAN single point, 2 runs (18 atoms): 18 s (32 k-points) and 21 s (75 k-points) on 4 vCPUs (Intel Xeon).", "r²SCAN single point with band energies, 3 runs (18 atoms, 32 k-points): from 7 s (bands at 25 k-points) to 18 s (bands at 43 k-points) on 16 vCPUs (Intel Xeon), summing to 33 s.", "r²SCAN+SOC single point with band energies (18 atoms, 32 k-points, with a search for the band edges over many further k-points): 27 s on 16 vCPUs (Intel Xeon).", "Together these used 19 vCPU-minutes."]}}